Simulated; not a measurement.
{"formula": "Ba3Mo2O2(PO4)4", "space_group": "P-1", "property": "surface energy and band edges", "of": {"face": "(0 1 -1)", "termination": "O (out of BaO2P), with O at 1.03 Å, BaOP (out of BaO2P) at 1.19 Å and 2 O at 1.57 Å beneath it as cut"}, "method": {"name": "r²SCAN+U (U = 2.7 eV on Mo) on a slab, with HSE06 for the band edges that are marked so", "program": "dft", "known_error": "Magnets with a gap are untested, and on ten faces of other crystals ionisation energies were on average 0.8 eV too low in r²SCAN and 0.4 eV off in HSE06, and up to 1.7 and 1.1 too low. No slab in those tests had a U."}, "notes": ["The slab was started in the crystal's magnetic order, and no other was tried at the face.", "The band edges are the crystal's own, and leave out the face's states in the gap.", "The moments are sizes, for each element's outermost atoms, however deep those lie. Each is within a sphere whose radius is about 0.4 of its atom's shortest bond, so a change in that bond at the face changes the value by that alone.", "The cut isn't flat, but goes round some atoms.", "The cut breaks 14.2 Ba–O (2.75 to 3.15 Å) and 2.0 Mo–O (2.09 Å) bonds per nm², besides 1.0 Ba–O (3.51 Å) contacts, for the two new faces together.", "In the slab's middle, the orbitals that have a U started from the crystal's own filling. Near its faces they went on from a thinner slab's, which had started from that too. The free atoms were slightly shaken. The outer ions' other fillings weren't searched, and one may lie lower.", "The slab is bare and stoichiometric. A learned potential (PET-OMat) chose its cut and starting positions, from which r²SCAN+U relaxed it, with its middle held. A reconstruction may have been missed.", "The remaining notes are on the crystal's structure and ground state.", "The gap in r²SCAN+U may be too narrow, but a U on Mo or W can also open a gap in a crystal that is really a metal.", "r²SCAN+U can choose the wrong magnetic order, or give one to a crystal that really has none.", "A U can give moments to a compound with one d electron that really has none, as it does the metal SrVO₃, and VO₂, whose ions really pair."], "caution": "Some of these results are doubtful; see the notes after them.", "values": {"surface_energy_J_per_m2": 0.55, "ionisation_energy_eV": 6.49, "electron_affinity_eV": 4.23, "ionisation_energy_hse06_eV": 6.68, "electron_affinity_hse06_eV": 3.87, "gap_at_face_eV": 1.82, "filled_surface_states_above_valence_top_eV": 0.44, "tensile_surface_stress_averaged_over_directions_N_per_m": 0.6, "outer_atoms_move_out_from_slab_middle_A": {"O": -0.34}, "moment_within_spheres_of_topmost_atoms_μB": {"Mo": 0.41}, "their_moment_within_spheres_in_the_crystal_μB": {"Mo": 0.44}}, "structure": {"cell": {"a": 4.841, "b": 9.247, "c": 17.949, "alpha": 88.02, "beta": 88.24, "gamma": 78.39}, "sites": [["Ba", "2i", 0.0387, 0.41, 0.3471], ["Ba", "2i", 0.2781, 0.9959, 0.7491], ["Ba", "2i", 0.403, 0.5951, 0.1455], ["Mo", "2i", 0.1947, 0.2351, 0.5525], ["Mo", "2i", 0.3304, 0.7731, 0.9482], ["P", "2i", 0.1305, 0.2635, 0.178], ["P", "2i", 0.1976, 0.1539, 0.9307], ["P", "2i", 0.2595, 0.8595, 0.5651], ["P", "2i", 0.3672, 0.7119, 0.3207], ["O", "2i", -0.006, 0.7995, 0.5426], ["O", "2i", 0.0069, 0.8244, 0.877], ["O", "2i", 0.0193, 0.5768, 0.8125], ["O", "2i", 0.112, 0.8423, 0.0425], ["O", "2i", 0.158, 0.0184, 0.5911], ["O", "2i", 0.1574, 0.176, 0.2522], ["O", "2i", 0.1719, 0.6981, 0.3892], ["O", "2i", 0.192, 0.2334, 0.855], ["O", "2i", 0.2287, 0.412, 0.5342], ["O", "2i", 0.2318, 0.8146, 0.2584], ["O", "2i", 0.2955, 0.5951, 0.963], ["O", "2i", 0.3334, 0.2388, 0.9874], ["O", "2i", 0.3536, 0.9937, 0.9243], ["O", "2i", 0.3763, 0.2252, 0.6537], ["O", "2i", 0.3968, 0.7611, 0.6285], ["O", "2i", 0.438, 0.2664, 0.1481], ["O", "2i", 0.4438, 0.8616, 0.4942], ["O", "2i", 0.4729, 0.5545, 0.2935]], "relaxed_in": "r²SCAN+U (U = 2.7 eV on Mo)", "starting_structure": "a calculated one from the Materials Project", "slab": {"atoms": 162, "thickness_A": 24.0, "surface_cell": {"a": 4.84, "b": 20.47, "gamma": 96.8}}}, "ground_state": {"method": "r²SCAN+U", "program": "dft", "energy_above_hull_meV_per_atom": 0, "magnetic_order": "ferromagnetic", "kind_of_order_is_decided_in_this_method": false}, "notes_on_the_results": {"notes": ["In HSE06 the crystal and the slab may have their open shells in different states, so its band edges are less sure.", "The remaining notes are on the crystal's structure and ground state.", "The magnetic order is undecided, since the lowest states are too close to rank with confidence."]}, "run_times": {"this_property": ["The learned potential PET-OMat, first guess at the structure, which DFT may not use (54 atoms): 19 s on 4 vCPUs (AMD EPYC).", "The learned potential PET-OMat, screening and relaxations of candidate slabs, 5 runs: from 6 s (at most 96 atoms) to 36 min (at most 200 atoms, 13 faces) on 16 vCPUs (AMD EPYC), summing to 48 min.", "r²SCAN+U relaxation in a fixed cell, 9 runs (spin-polarised): from 94 s (54 atoms, 20 k-points, 8 steps) to 7.9 min (162 atoms, 4 k-points, cell with vacuum, 8 steps) on 16 vCPUs (AMD EPYC), summing to 38 min.", "r²SCAN+U single point, 11 runs (spin-polarised): from 25 s (54 atoms, 20 k-points) to 6.7 min (162 atoms, 10 k-points, cell with vacuum) on 16 vCPUs (AMD EPYC), summing to 25 min.", "r²SCAN+U single point with band energies, 4 runs (spin-polarised): from 32 s (54 atoms, 15 k-points, bands at 1 k-point) to 17 min (162 atoms, 10 k-points, bands at 22 k-points, cell with vacuum) on 16 vCPUs (AMD EPYC), summing to 36 min.", "HSE06 single point with band energies (54 atoms, 15 k-points, bands at 3 k-points, spin-polarised): 2.0 min on 32 vCPUs (AMD EPYC).", "HSE06 single point, 2 runs (108 atoms, 3 k-points, spin-polarised, cell with vacuum): 67 to 78 min each on 32 vCPUs (AMD EPYC).", "Together these used 117 vCPU-hours.", "These runs were for 3 cuts of its faces together."]}}